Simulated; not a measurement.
{"film": "amorphous Al₂SiO₅", "guest": "Li", "charge": "+1", "method": "Plane-wave PAW DFT in our DFT code, at Γ, in fixed periodic cells with one added atom of the guest. Many starts were proposed by a learned potential, and r²SCAN found every structure here, with a cutoff of 330 eV, coarse grids and a held total spin. Energies are single points at those structures, with a free spin and the program's search for lower electronic states, in r²SCAN, r²SCAN+rVV10 and PBEsol at 570 eV, and in HSE06 and DD-PBE0 at 510 eV. (The cutoffs are smooth, and the program's warnings quote their upper ends, 10% higher.) Another method may prefer another site, spin or path than r²SCAN's. DD-PBE0 is PBE0 with 1/ε∞ of exact exchange, here 0.39. A full shell with a wide gap was tested for a magnetic state only in r²SCAN. There is no spin–orbit coupling, and no thermal or zero-point term. A cell's highest filled and lowest empty Kohn–Sham levels are given where they lie at the guest, shifted for its images, which can put them outside the gap.", "cells": "The film is modelled by 6 periodic cells, with no surface, which were chosen from 8 for a low energy, a wide gap and few dangling bonds. First the learned potential PET-MAD-S 1.6 quenched them from the melt at a median rate of about 70 K/ps, with springs to keep hot anions from pairing. r²SCAN, in an earlier build of our DFT code, then aged each by keeping whichever of over 100 local disturbances lowered it, and r²SCAN+rVV10 relaxed it to zero stress. This record uses 2 of them.", "check_against_measurements": "This film and charge haven't been checked. In the method's main check, which it missed, singly charged ions' barriers in SiO₂ and As₂Se₃ were about a quarter too low. Six looser comparisons were from 56% too low to 31% too high, and four disputed or doubtful measurements were missed by factors of 2 to 9.", "known_errors": "Cells' barriers scatter by a median 21% of their mean. A missed chain leaves a barrier too high, and a missed site too low. Searched twice as hard from another seed, 11 barriers under 2.8 eV moved by a mean of 7% (37% at worst). Higher ones are usually too high: 11 moved by a mean of 12% (39% at worst), mostly downwards. The RPA, at r²SCAN's structures, differed from 113 full shells' barriers by a mean of 4%, and VASP's r²SCAN from 14 barriers by 1%. In cells four times as large, 9 barriers at charge +1 moved by a mean of 1.4%, and 3 other saddles weren't found again. Real films have rarer and deeper traps, and other defects, than a few small cells do.", "film_alone": {"atoms_in_a_cell": {"Al": 28, "O": 70, "Si": 14}, "density_g_per_cm3": 2.85, "r²SCAN_permittivity_at_Γ_as_a_median_of_three_cells": {"static": 6.53, "optical": 2.55}, "gap_at_Γ_eV": {"r²SCAN": 4.64, "r²SCAN+rVV10": 4.55, "PBEsol": 3.92, "HSE06": 5.75, "DD-PBE0": 7.94}}, "definitions": "A cell's barrier is the highest top on the lowest chain of hops found that takes the guest from its lowest site to a site at least 10 Å away, and counts from the lowest site. The search, in r²SCAN, pulled the guest from the low sites in many directions, ran elastic bands between some of them, converged the saddles that mattered, and relaxed to both sides of each. The other methods were run only at the first site and r²SCAN's one or two highest tops, so they can miss their own highest. It's that atom's own barrier, with no field and no other defect. The charge is the whole cell's, and the barrier has no correction for its images. The film's strain energy is that of its atoms as they stand, with the guest taken away, over the untouched film. Its lasting change compares the last site with the first, each emptied and relaxed. Two of the film's atoms count as bonded up to 0.33 Å over their covalent radii's sum, unless both are Si, Ge, B or P and they share two or more N, O or C neighbours. A bond is listed as broken or made only if their distance also changes by over 0.5 Å, and a metal's contacts with metals, Si or Ge aren't listed.", "this_charge's_mean_energy_over_the_stablest_at_mid-gap_eV": {"r²SCAN": 0.0, "HSE06": 0.0}, "mean_barrier_eV": {"r²SCAN": 1.45, "r²SCAN+rVV10": 1.45, "PBEsol": 1.39, "HSE06": 1.44, "DD-PBE0": 1.45}, "methods_spread_percent_of_r²SCAN's": 4, "methods_agree_on_the_cells'_order": true, "rates": {"about": "log₁₀ of the rate a second of such a move, from each method's mean barrier, with an assumed prefactor of 10¹³ a second, no field, and the film and the charge unchanged. An error of 0.2 eV is 1.5 powers of ten at 400 °C.", "100 °C": {"r²SCAN": -6.6, "r²SCAN+rVV10": -6.6, "PBEsol": -5.8, "HSE06": -6.4, "DD-PBE0": -6.6, "r²SCAN's_slowest_and_fastest_cells": [-8.0, -5.3]}, "400 °C": {"r²SCAN": 2.1, "r²SCAN+rVV10": 2.1, "PBEsol": 2.6, "HSE06": 2.2, "DD-PBE0": 2.1, "r²SCAN's_slowest_and_fastest_cells": [1.4, 2.9]}}, "by_cell": {"cell 1": {"search": "186 pulls and 6 bands met 35 sites and 12 converged saddles, in 5,065 force calls, of which the last 3,619 gained little or nothing.", "barrier_eV": {"r²SCAN": 1.35, "r²SCAN+rVV10": 1.38, "PBEsol": 1.34, "HSE06": 1.26, "DD-PBE0": 1.18, "RPA on r²SCAN's orbitals, at Γ only, with a screening cutoff of 400 eV": 1.32}, "r²SCAN": {"lowest_site": {"film's_bonds_changed": "none", "neighbours_Å": "O 1.98, O 2.12, O 2.15, O 2.21", "guest's_Bader_charge_e": 0.92, "cell's_moment_μB": 0, "film's_strain_energy_eV": 0.56, "atoms_within_3.6_Å_of_the_guest_xyz": "O 0.60 -1.43 1.23; O 1.94 0.60 -0.61; O -0.24 1.98 -0.80; O -0.60 -0.78 -1.97; Si 1.29 1.83 -1.37; O -1.47 2.04 1.58; Si 0.37 -2.11 -2.22; O -2.10 -2.21 0.60; O -0.09 -3.06 -0.99; Si 2.01 -2.25 1.13; Al 0.73 -1.05 2.98; O 1.96 -1.77 -2.10; Al 3.22 -0.53 -1.13; Si -1.85 -0.31 -2.91; O 3.22 -1.19 0.75; O 1.13 1.59 -2.96; O -2.38 1.14 -2.37; O 2.13 0.16 2.87; Al -1.12 3.37 0.51"}, "highest_top": {"distance_from_the_lowest_site_Å": 2.6, "film's_bonds_changed_since_then": "none", "neighbours_Å": "O 1.73, O 1.78, O 1.89", "guest's_Bader_charge_e": 0.89, "cell's_moment_μB": 0, "film's_strain_energy_eV": 0.96, "atoms_within_3.6_Å_of_the_guest_xyz": "O 1.69 0.10 -0.34; O -1.13 -0.72 -1.17; O -1.05 1.16 1.05; Al 1.99 0.54 1.39; Al -2.46 0.14 -0.42; O 0.91 -0.41 2.47; Si -0.29 -1.93 -1.83; Al -0.36 0.91 2.71; O 0.57 -2.78 -0.68; O 1.09 2.00 2.06; Si -1.51 2.69 0.52; Si 3.08 -0.69 -0.57; O -2.50 1.97 -0.60; O 0.90 -1.44 -2.76; O -3.25 -0.84 0.82; O -0.86 -2.92 1.87"}, "hops": [{"top_eV": 1.35, "neighbours_at_the_top_Å": "O 1.73, O 1.78, O 1.89", "next_site_eV": 0.63, "neighbours_there_Å": "O 1.88, O 2.02, O 2.17, O 2.21", "guest_moves_Å": 4.2, "film's_largest_move_Å": 0.3}, {"top_eV": 1.1, "neighbours_at_the_top_Å": "O 2.00, O 2.10, O 2.18, Si 2.40", "next_site_eV": 0.09, "neighbours_there_Å": "O 1.94, O 2.06, O 2.24", "guest_moves_Å": 5.1, "film's_largest_move_Å": 0.3, "lesser_sites_passed": 1}, {"top_eV": 0.79, "top_is": "a site with next to no barrier beside it", "neighbours_at_the_top_Å": "O 1.94, O 2.00, O 2.00, O 2.30", "next_site_eV": 0.79, "neighbours_there_Å": "O 1.94, O 2.00, O 2.00, O 2.30", "guest_moves_Å": 2.3, "film's_largest_move_Å": 0.8}], "film's_bonds_changed_at_the_end": {"broken": {"Al–O": 1}}, "lasting_change_in_the_film_eV": 0.0}}, "cell 2": {"search": "310 pulls and 12 bands met 58 sites and 23 converged saddles, in 8,071 force calls, of which the last 3,651 gained little or nothing.", "barrier_eV": {"r²SCAN": 1.55, "r²SCAN+rVV10": 1.53, "PBEsol": 1.45, "HSE06": 1.62, "DD-PBE0": 1.72}, "r²SCAN": {"lowest_site": {"film's_bonds_changed": {"broken": {"Al–O": 3, "Si–O": 1}, "made": {"Al–O": 2, "Si–O": 1}}, "neighbours_Å": "O 1.92, O 1.98, O 2.11, O 2.29", "guest's_Bader_charge_e": 0.92, "cell's_moment_μB": 0, "film's_strain_energy_eV": 0.54, "atoms_within_3.6_Å_of_the_guest_xyz": "O -0.59 1.82 0.13; O 1.28 0.02 -1.51; O -0.84 -1.34 -1.39; O 1.01 -1.98 0.52; Si 0.46 -1.10 -2.32; O -1.06 0.75 2.36; Si -0.96 2.20 1.67; Si -2.27 -1.81 -0.72; Al 2.49 -1.28 1.08; O -2.14 -2.01 0.87; O 3.04 0.25 0.43; Al -0.95 2.92 -1.17; Al 2.88 0.55 -1.97; Si 0.51 -3.51 0.40; O -3.28 -0.73 -1.25"}, "highest_top": {"distance_from_the_lowest_site_Å": 6.0, "film's_bonds_changed_since_then": "none", "neighbours_Å": "O 1.96, O 2.12, O 2.50", "guest's_Bader_charge_e": 0.93, "cell's_moment_μB": 0, "film's_strain_energy_eV": 0.96, "atoms_within_3.6_Å_of_the_guest_xyz": "O 1.84 -0.13 -0.67; O 0.92 1.69 0.88; O -0.67 -2.34 -0.56; Al 2.06 1.60 -0.45; Si 2.42 -1.43 0.07; O -0.63 -0.72 -2.75; O -2.30 -1.17 1.36; O 2.03 -1.43 1.62; Al -2.32 -1.85 -0.31; O -3.06 1.28 -0.05; O -2.90 -0.65 -1.48; O -0.44 0.53 3.28; O 1.92 -2.82 -0.59; Al -1.66 -0.64 2.98; Si 0.47 3.10 1.57; Si 0.43 -3.49 -0.26"}, "hops": [{"top_eV": 1.52, "neighbours_at_the_top_Å": "O 1.94, O 2.02, O 2.47, O 2.51", "next_site_eV": 1.06, "neighbours_there_Å": "O 1.91, O 2.04, O 2.15, O 2.25, O 2.50", "guest_moves_Å": 4.3, "film's_largest_move_Å": 0.7, "lesser_sites_passed": 2}, {"top_eV": 1.28, "neighbours_at_the_top_Å": "O 1.86, O 1.91", "next_site_eV": 1.07, "neighbours_there_Å": "O 1.84, O 1.97, O 2.06, O 2.23", "guest_moves_Å": 1.8, "film's_largest_move_Å": 0.7}, {"top_eV": 1.55, "neighbours_at_the_top_Å": "O 1.96, O 2.12, O 2.50", "next_site_eV": 0.66, "neighbours_there_Å": "O 1.82, O 1.90, O 1.94, O 2.42", "guest_moves_Å": 3.1, "film's_largest_move_Å": 0.4}, {"top_eV": 0.93, "neighbours_at_the_top_Å": "O 1.82, O 1.90, O 2.14, O 2.34", "next_site_eV": 0.48, "neighbours_there_Å": "O 1.92, O 1.98, O 2.04", "guest_moves_Å": 2.7, "film's_largest_move_Å": 0.5}], "film's_bonds_changed_at_the_end": "none", "lasting_change_in_the_film_eV": 0.0}}}, "run_times": ["further relaxations at one charge, in r²SCAN at the searches' cutoff, in our DFT code, 2 runs (113 atoms): 829 to 976 s each on 8 vCPUs (AMD EPYC, AMD EPYC 9755).", "a stretch of the search for hops, in r²SCAN at the searches' cutoff, in our DFT code, 3 runs (113 atoms): 2,314 to 7,302 s each on 16 vCPUs (Intel Xeon, Intel Xeon 6975P-C).", "single points in r²SCAN, with the search for lower states, in our DFT code, 5 runs (112 to 113 atoms): 89 to 298 s each on 8 vCPUs (AMD EPYC, Intel Xeon).", "single points in r²SCAN, then r²SCAN+rVV10, then PBEsol, with the search for lower states, in our DFT code, 5 runs (113 atoms): 52 to 113 s each on 8 vCPUs (AMD EPYC, Intel Xeon).", "single points in HSE06, then DD-PBE0, with the search for lower states, in our DFT code, 2 runs (113 atoms): 106 to 134 s each on 16 vCPUs (AMD EPYC, Intel Xeon).", "relaxations of the film with the guest taken out, in r²SCAN at the searches' cutoff, in our DFT code, 2 runs (112 atoms): 212 to 518 s each on 4 vCPUs (Intel Xeon).", "single point with r²SCAN, then the RPA, in our DFT code, 2 runs (113 atoms): 36 to 41 s each on one H100.", "bands that could complete a lower chain, in r²SCAN at the searches' cutoff, in our DFT code (113 atoms): 26 s on one H100.", "single points in HSE06, then DD-PBE0, with the search for lower states, in our DFT code, 3 runs (113 atoms): 14 to 24 s each on one H100."]}